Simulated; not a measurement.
{"material": "NbS on SiGe(110)", "family": "metallic compounds on silicon and germanium", "design": {"semiconductor": "SiGe", "face": "(110)", "contact": "NbS"}, "name": "NbS on SiGe(110)", "semiconductor": "SiGe", "semiconductor_face": "(110)", "contact": "NbS", "contact_structure": "relaxed from COD 1539266", "contact_space_group": "P6_3/mmc", "spin": "none, so any magnetic order is left out", "terminating_element": null, "segregated_element": null, "method": "Periodic cells of alternating semiconductor and contact, each with two interfaces and its own orientation of the contact, which takes the strain. The learned potential PET-MAD chose each cell's endings and arrangement. Our DFT code then relaxed all but the semiconductor's middle in r²SCAN (PAW, 480 eV). A barrier joins r²SCAN's Fermi level to the bulk's HSE06 band edges through the electrostatic potential in that middle, with spin–orbit coupling in the valence edge. It and the interface energy are means of the cell's two interfaces. The interface energy is against the bulk semiconductor and the strained contact, whose strain energy is the learned potential's, at the chemical potentials given, which are in the middle of any range that is left free, and against the pure element for any added atoms. That with no reservoir has each cell at the potentials that favour it least, of those that the two crystals allow. A relaxation has settled once its forces are under 0.12 eV/Å and the next step promises under 0.03 eV, or once they are under 0.35 eV/Å and two steps have gained under 0.03 eV.", "check_against_measurements": {"summary": "This method failed its comparison with measurements on such contacts. Against published barriers of 12 compound contacts on Si and Ge, half of them sputtered nitrides and most with one reading, it was 0.30 eV off (root mean square). The difference between two contacts was 0.36 eV off, which is worse than the 0.26 eV of predicting none, and had the right sign in only 7 of 18 pairs that differ by 0.2 eV or more. Three of the nitrides, including the worst miss, had an amorphous layer at the interface, which the calculation lacks, but it fails without them too. SiGe and interface energies are unchecked. So these values are this method's, and aren't known to be a real contact's.", "properties": {}}, "notes": ["every interface is clean and at 0 K; the search lets the outer 3 to 4 Å of each crystal mix, which for a reactive metal can take up most or all of the contact, as that may be only 11 Å thick", "the search is short and can miss the lowest arrangement, and the barriers have no image lowering or band bending", "the k-mesh is shifted to leave out the zone's centre, so states at a band's very edge aren't sampled; a negative barrier means that the Fermi level lies in the band, and its size is rough", "VASP supplied the band edges' small steps from the k-mesh to the true extrema, and the spin–orbit shift", "SiGe is an ordered crystal, which stands for the alloy with equal parts"], "caution": "Some of these results are doubtful; see the notes after them.", "electron_barrier_eV": 0.5, "hole_barrier_eV": 0.53, "hse06_band_gap_eV": 1.03, "interface_energy_J_per_m2": 0.68, "interface_energy_with_no_reservoir_J_per_m2": 1.72, "values_are": "means over the cells", "cells_without_a_result": 0, "barrier_standard_error_eV": 0.17, "barrier_standard_error_is": "from the difference between a cell's two interfaces", "chemical_potentials_against_the_elements_eV": {"Si": 0.01, "Ge": 0.01, "Nb": -1.07, "S": -1.07}, "cells": [{"contact_face": "(0001)", "contact_strains_percent": [-0.9, -2.9], "area_angstrom2": 108.7, "formula": "Ge63Nb60S73Si59", "electron_barrier_eV": 0.71, "hole_barrier_eV": 0.32, "interface_energy_J_per_m2": 0.54, "rough_electron_barriers_at_the_semiconductors_upper_and_lower_faces_from_the_field_in_its_middle_eV": [0.47, 0.95], "k_mesh": [4, 2, 1], "largest_force_eV_per_angstrom": 0.094, "relaxation_settled": true, "thickest_mixed_layer_angstrom": 0.5, "contact_atoms": 133, "contact_atoms_over_3.6_angstrom_from_the_semiconductors": 113, "structure_from_the_learned_potential": {"lattice_angstrom": [[-7.841, 5.545, 0.0], [-3.921, -11.089, 0.0], [-4.969, -2.338, 44.007]], "species": ["Nb", "Nb", "Nb", "Nb", "Nb", "Nb", "Nb", "Nb", "Nb", "Nb", "Nb", "Nb", "S", "S", "S", "S", "S", "S", "S", "S", "S", "S", "S", "S", "Ge", "Ge", "Si", "Si", "Ge", "Ge", "Ge", "Si", "Si", "Ge", "Si", "Ge", "Ge", "Si", "Ge", "Si", "Si", "Ge", "Si", "Si", "Si", "Si", "Ge", "Ge", "Ge", "Ge", "Si", "Si", "Si", "Si", "Si", "Ge", "Ge", "Ge", "Ge", "Ge", "Si", "Si", "Si", "Si", "Si", "Ge", "Ge", "Ge", "Ge", "Ge", "Si", "Si", "Si", "Si", "Si", "Ge", "Ge", "Ge", "Ge", "Ge", "Si", "Si", "Si", "Si", "Si", "Ge", "Ge", "Ge", "Ge", "Ge", "Si", "Si", "Si", "Si", "Si", "Ge", "Ge", "Ge", "Ge", "Ge", "Si", "Si", "Si", "Si", "Si", "Ge", "Ge", "Ge", "Ge", "Ge", "Si", "Si", "Si", "Si", "Si", "Ge", "Ge", "Ge", "Ge", "Ge", "Ge", "Ge", "Si", "Si", "Ge", "Ge", "Si", "Si", "Ge", "Si", "Si", "Si", "Ge", "Ge", "Ge", "Si", "Ge", "Ge", "Si", "Si", "S", "Ge", "Ge", "Ge", "Si", "Ge", "Si", "S", "S", "S", "S", "S", "S", "S", "S", "S", "S", "S", "S", "Nb", "Nb", "Nb", "Nb", "Nb", "Nb", "Nb", "Nb", "Nb", "Nb", "Nb", "Nb", "S", "S", "S", "S", "S", "S", "S", "S", "S", "S", "S", "S", "Nb", "Nb", "Nb", "Nb", "Nb", "Nb", "Nb", "Nb", "Nb", "Nb", "Nb", "Nb", "S", "S", "S", "S", "S", "S", "S", "S", "S", "S", "S", "S", "Nb", "Nb", "Nb", "Nb", "Nb", "Nb", "Nb", "Nb", "Nb", "Nb", "Nb", "Nb", "S", "S", "S", "S", "S", "S", "S", "S", "S", "S", "S", "S", "Nb", "Nb", "Nb", "Nb", "Nb", "Nb", "Nb", "Nb", "Nb", "Nb", "Nb", "Nb", "S", "S", "S", "S", "S", "S", "S", "S", "S", "S", "S", "S"], "cartesian_positions_angstrom": [[-7.518, 2.336, -15.032], [-2.928, -7.815, -15.018], [-8.241, -6.966, -14.968], [-10.808, -5.1, -14.965], [-2.298, -1.312, -14.986], [-4.866, 0.516, -14.985], [-5.572, -5.903, -14.973], [-8.131, -4.068, -14.977], [-5.645, -8.855, -14.911], [-2.347, -4.209, -14.874], [-7.588, -0.518, -14.87], [-4.982, -2.383, -14.846], [-8.082, 4.272, -13.625], [-5.526, 2.414, -13.619], [-3.588, -5.949, -13.514], [-2.916, 0.543, -13.491], [-6.186, -4.068, -13.476], [-8.814, -2.232, -13.45], [-3.926, -9.172, -13.262], [-6.574, -7.343, -13.261], [-9.12, -5.472, -13.256], [-8.452, 1.027, -13.201], [-5.857, -0.764, -13.192], [-3.178, -2.679, -13.175], [-3.805, -7.006, -11.412], [-7.926, 3.926, -11.333], [-9.335, -2.125, -11.248], [-2.397, -2.319, -11.083], [-7.372, -7.659, -11.007], [-5.861, 0.056, -10.905], [-5.831, 2.521, -10.664], [-8.098, -0.456, -10.043], [-3.636, -0.525, -9.999], [-5.824, -3.902, -10.055], [-3.912, -10.785, -9.929], [-9.575, -4.151, -9.903], [-2.166, 1.485, -9.869], [-7.566, -5.542, -9.749], [-1.984, -4.241, -9.698], [-4.039, -5.43, -9.629], [-5.885, 2.876, -8.096], [-7.827, 4.318, -7.934], [-9.78, -2.831, -7.856], [-5.886, -2.844, -7.88], [-5.941, -8.368, -7.791], [-1.873, -2.767, -7.793], [-7.832, -1.431, -7.838], [-3.909, -1.478, -7.807], [-3.948, -7.003, -7.818], [-7.823, -6.884, -7.77], [-3.952, 0.005, -5.915], [-7.838, -5.522, -5.839], [0.003, -0.002, -5.881], [-3.913, -5.566, -5.888], [-7.811, 0.005, -5.913], [-5.867, -4.164, -5.874], [-5.889, 1.459, -6.014], [-1.93, -4.176, -5.859], [-1.97, 1.35, -5.844], [-9.807, -4.164, -5.864], [-5.881, -8.317, -3.921], [-5.881, -2.772, -3.921], [-9.802, -2.772, -3.921], [-1.96, -2.772, -3.921], [-5.881, 2.772, -3.921], [-3.921, -1.386, -3.921], [-7.841, -6.931, -3.921], [-7.841, 4.158, -3.921], [-3.921, -6.931, -3.921], [-7.841, -1.386, -3.921], [-3.921, -5.545, -1.96], [-3.921, 0.0, -1.96], [-7.841, 0.0, -1.96], [-11.762, -5.545, -1.96], [-7.841, -5.545, -1.96], [-1.96, 1.386, -1.96], [-5.881, -4.158, -1.96], [-9.802, -4.158, -1.96], [-1.96, -4.158, -1.96], [-5.881, 1.386, -1.96], [-1.96, -2.772, 0.0], [-5.881, -8.317, 0.0], [-5.881, 2.772, 0.0], [-9.802, -2.772, 0.0], [-5.881, -2.772, 0.0], [-3.921, -6.931, 0.0], [-3.921, -1.386, 0.0], [-7.841, -1.386, 0.0], [-7.841, 4.158, 0.0], [-7.841, -6.931, 0.0], [-11.762, -5.545, 1.96], [-3.921, -5.545, 1.96], [-7.841, -5.545, 1.96], [-7.841, 0.0, 1.96], [-3.921, 0.0, 1.96], [-1.96, -4.158, 1.96], [-1.96, 1.386, 1.96], [-5.881, 1.386, 1.96], [-9.802, -4.158, 1.96], [-5.881, -4.158, 1.96], [-9.802, -2.772, 3.921], [-1.96, -2.772, 3.921], [-5.881, -2.772, 3.921], [-5.881, 2.772, 3.921], [-5.881, -8.317, 3.921], [-7.841, 4.158, 3.921], [-3.921, -6.931, 3.921], [-7.841, -6.931, 3.921], [-7.841, -1.386, 3.921], [-3.921, -1.386, 3.921], [-7.87, -0.016, 5.879], [0.001, 0.022, 5.863], [-3.948, 0.051, 5.828], [-7.83, -5.552, 5.906], [-3.899, -5.598, 5.948], [-9.798, -4.156, 5.911], [-1.983, -4.15, 5.897], [-5.857, -4.186, 5.9], [-5.916, 1.405, 5.883], [-1.945, 1.399, 5.873], [-7.875, -1.49, 7.788], [-4.015, -1.305, 7.759], [-2.023, -2.654, 7.796], [-5.91, 2.84, 7.825], [-7.783, -6.967, 7.856], [-7.876, 4.231, 7.827], [-5.82, -8.358, 7.878], [-5.881, -2.82, 7.887], [-3.852, -6.911, 8.014], [-9.802, -2.928, 8.0], [-7.947, 0.193, 9.467], [-4.138, 0.148, 9.674], [-6.075, 1.602, 9.854], [-1.883, -3.844, 9.851], [-2.041, 1.302, 9.834], [-3.777, -5.353, 9.994], [-5.873, -4.179, 9.936], [-9.715, -4.555, 9.964], [-7.605, -5.877, 10.0], [-7.926, 5.325, 9.993], [-4.039, -1.367, 11.186], [-7.935, 3.097, 11.242], [-8.052, -1.194, 11.338], [-6.325, -7.803, 11.3], [-5.94, -2.302, 11.485], [-3.911, -7.125, 11.625], [-9.696, -2.89, 11.662], [-8.573, -0.153, 13.525], [-4.105, -10.257, 13.554], [-9.322, -6.571, 13.549], [-3.426, -3.807, 13.59], [-6.714, -8.378, 13.605], [-5.983, -2.034, 13.704], [-8.318, 3.144, 13.762], [-9.071, -3.346, 13.797], [-6.384, -5.185, 13.818], [-5.712, 1.262, 13.809], [-3.79, -6.978, 13.956], [-3.107, -0.583, 13.99], [-1.637, -4.093, 15.195], [-10.21, -5.054, 15.241], [-6.396, 3.118, 15.279], [-6.919, -0.39, 15.262], [-7.59, -6.848, 15.253], [-4.981, -8.752, 15.263], [-9.57, -1.457, 15.322], [-1.082, -0.578, 15.317], [-3.799, 1.317, 15.325], [-7.049, -3.388, 15.342], [-4.467, -5.113, 15.361], [-4.267, -2.319, 15.339], [-4.623, 2.852, 17.158], [-7.22, 4.682, 17.165], [-7.544, 1.448, 16.991], [-7.877, -1.766, 17.179], [-8.238, -5.021, 16.989], [-1.997, 0.986, 17.157], [-2.291, -2.269, 16.982], [-2.642, -5.454, 17.144], [-10.822, -3.152, 16.947], [-4.929, -0.386, 16.988], [-5.298, -3.618, 17.202], [-5.608, -6.857, 16.983], [-6.564, 2.848, 18.797], [-1.331, -0.852, 18.798], [-1.461, -3.819, 18.744], [-9.847, -1.765, 18.788], [-9.994, -4.725, 18.735], [-3.953, 1.011, 18.798], [-4.073, -1.958, 18.739], [-4.611, -5.471, 18.79], [-4.741, -8.426, 18.728], [-6.688, -0.111, 18.745], [-7.254, -3.627, 18.803], [-7.366, -6.586, 18.742], [-5.719, 1.274, 20.517], [-8.336, 3.118, 20.519], [-8.658, -0.12, 20.427], [-9.005, -3.345, 20.513], [-9.321, -6.574, 20.426], [-3.106, -0.574, 20.512], [-3.43, -3.81, 20.422], [-3.768, -7.044, 20.51], [-4.095, -10.272, 20.425], [-6.042, -1.965, 20.414], [-6.378, -5.198, 20.508], [-6.698, -8.424, 20.423], [-6.48, 2.971, 22.176], [-1.257, -0.723, 22.179], [-1.571, -3.946, 22.176], [-9.758, -1.651, 22.178], [-10.07, -4.863, 22.177], [-3.868, 1.124, 22.175], [-4.18, -2.095, 22.176], [-4.524, -5.345, 22.174], [-4.837, -8.558, 22.178], [-6.786, -0.25, 22.174], [-7.137, -3.497, 22.17], [-7.45, -6.715, 22.173], [-4.614, 2.843, 23.834], [-7.222, 4.69, 23.832], [-7.554, 1.446, 23.943], [-7.88, -1.782, 23.829], [-8.209, -5.021, 23.936], [-2.002, 0.996, 23.836], [-2.327, -2.247, 23.946], [-2.656, -5.48, 23.837], [-10.827, -3.176, 23.939], [-4.939, -0.398, 23.942], [-5.27, -3.629, 23.834], [-5.602, -6.869, 23.943], [-6.376, 3.127, 25.559], [-1.132, -0.563, 25.556], [-1.681, -4.104, 25.614], [-9.643, -1.515, 25.547], [-10.163, -5.025, 25.619], [-3.766, 1.284, 25.559], [-4.3, -2.254, 25.617], [-4.423, -5.204, 25.55], [-4.946, -8.722, 25.624], [-6.907, -0.411, 25.617], [-7.04, -3.35, 25.552], [-7.57, -6.873, 25.627], [-5.739, 1.266, 27.183], [-8.337, 3.13, 27.163], [-8.668, -0.129, 27.363], [-8.998, -3.374, 27.195], [-9.32, -6.584, 27.409], [-3.09, -0.572, 27.15], [-3.445, -3.815, 27.376], [-3.764, -7.075, 27.176], [-4.068, -10.27, 27.392], [-6.053, -1.97, 27.389], [-6.397, -5.213, 27.176], [-6.698, -8.428, 27.399]]}, "structure_relaxed_in_r2scan": {"lattice_angstrom": [[-7.841, 5.545, 0.0], [-3.921, -11.089, 0.0], [-4.96, -2.266, 43.832]], "species": ["Nb", "Nb", "Nb", "Nb", "Nb", "Nb", "Nb", "Nb", "Nb", "Nb", "Nb", "Nb", "S", "S", "S", "S", "S", "S", "S", "S", "S", "S", "S", "S", "Ge", "Ge", "Si", "Si", "Ge", "Ge", "Ge", "Si", "Si", "Ge", "Si", "Ge", "Ge", "Si", "Ge", "Si", "Si", "Ge", "Si", "Si", "Si", "Si", "Ge", "Ge", "Ge", "Ge", "Si", "Si", "Si", "Si", "Si", "Ge", "Ge", "Ge", "Ge", "Ge", "Si", "Si", "Si", "Si", "Si", "Ge", "Ge", "Ge", "Ge", "Ge", "Si", "Si", "Si", "Si", "Si", "Ge", "Ge", "Ge", "Ge", "Ge", "Si", "Si", "Si", "Si", "Si", "Ge", "Ge", "Ge", "Ge", "Ge", "Si", "Si", "Si", "Si", "Si", "Ge", "Ge", "Ge", "Ge", "Ge", "Si", "Si", "Si", "Si", "Si", "Ge", "Ge", "Ge", "Ge", "Ge", "Si", "Si", "Si", "Si", "Si", "Ge", "Ge", "Ge", "Ge", "Ge", "Ge", "Ge", "Si", "Si", "Ge", "Ge", "Si", "Si", "Ge", "Si", "Si", "Si", "Ge", "Ge", "Ge", "Si", "Ge", "Ge", "Si", "Si", "S", "Ge", "Ge", "Ge", "Si", "Ge", "Si", "S", "S", "S", "S", "S", "S", "S", "S", "S", "S", "S", "S", "Nb", "Nb", "Nb", "Nb", "Nb", "Nb", "Nb", "Nb", "Nb", "Nb", "Nb", "Nb", "S", "S", "S", "S", "S", "S", "S", "S", "S", "S", "S", "S", "Nb", "Nb", "Nb", "Nb", "Nb", "Nb", "Nb", "Nb", "Nb", "Nb", "Nb", "Nb", "S", "S", "S", "S", "S", "S", "S", "S", "S", "S", "S", "S", "Nb", "Nb", "Nb", "Nb", "Nb", "Nb", "Nb", "Nb", "Nb", "Nb", "Nb", "Nb", "S", "S", "S", "S", "S", "S", "S", "S", "S", "S", "S", "S", "Nb", "Nb", "Nb", "Nb", "Nb", "Nb", "Nb", "Nb", "Nb", "Nb", "Nb", "Nb", "S", "S", "S", "S", "S", "S", "S", "S", "S", "S", "S", "S"], "cartesian_positions_angstrom": [[-7.52, 2.294, -15.032], [-2.934, -7.86, -14.994], [-8.232, -7.0, -14.963], [-10.813, -5.145, -14.98], [-2.294, -1.363, -14.961], [-4.882, 0.478, -14.98], [-5.581, -5.945, -14.963], [-8.145, -4.112, -14.967], [-5.644, -8.916, -14.908], [-2.338, -4.236, -14.879], [-7.57, -0.54, -14.871], [-4.99, -2.447, -14.826], [-8.072, 4.226, -13.603], [-5.525, 2.378, -13.61], [-3.599, -5.988, -13.499], [-2.917, 0.498, -13.476], [-6.198, -4.121, -13.455], [-8.819, -2.262, -13.428], [-3.926, -9.249, -13.255], [-6.57, -7.412, -13.232], [-9.135, -5.526, -13.251], [-8.451, 0.982, -13.207], [-5.852, -0.804, -13.166], [-3.184, -2.72, -13.146], [-3.856, -7.05, -11.384], [-7.924, 3.905, -11.298], [-9.358, -2.134, -11.227], [-2.4, -2.343, -11.064], [-7.42, -7.672, -10.976], [-5.885, 0.047, -10.885], [-5.857, 2.503, -10.561], [-8.103, -0.485, -10.023], [-3.655, -0.537, -9.998], [-5.823, -3.882, -10.072], [-3.913, -10.785, -9.92], [-9.569, -4.156, -9.879], [-2.186, 1.472, -9.86], [-7.546, -5.541, -9.732], [-1.98, -4.256, -9.676], [-4.039, -5.432, -9.634], [-5.898, 2.902, -8.038], [-7.85, 4.332, -7.906], [-9.781, -2.83, -7.83], [-5.894, -2.868, -7.874], [-5.942, -8.374, -7.779], [-1.88, -2.764, -7.78], [-7.83, -1.439, -7.814], [-3.923, -1.486, -7.8], [-3.948, -7.008, -7.824], [-7.818, -6.88, -7.757], [-3.949, -0.0, -5.91], [-7.837, -5.516, -5.824], [-0.004, 0.015, -5.859], [-3.913, -5.57, -5.887], [-7.814, 0.004, -5.901], [-5.867, -4.165, -5.87], [-5.892, 1.451, -6.003], [-1.933, -4.178, -5.853], [-1.978, 1.354, -5.839], [-9.809, -4.166, -5.853], [-5.881, -8.317, -3.921], [-5.881, -2.772, -3.921], [-9.802, -2.772, -3.921], [-1.96, -2.772, -3.921], [-5.881, 2.772, -3.921], [-3.921, -1.386, -3.921], [-7.841, -6.931, -3.921], [-7.841, 4.158, -3.921], [-3.921, -6.931, -3.921], [-7.841, -1.386, -3.921], [-3.921, -5.545, -1.96], [-3.921, 0.0, -1.96], [-7.841, 0.0, -1.96], [-11.762, -5.545, -1.96], [-7.841, -5.545, -1.96], [-1.96, 1.386, -1.96], [-5.881, -4.158, -1.96], [-9.802, -4.158, -1.96], [-1.96, -4.158, -1.96], [-5.881, 1.386, -1.96], [-1.96, -2.772, 0.0], [-5.881, -8.317, 0.0], [-5.881, 2.772, 0.0], [-9.802, -2.772, 0.0], [-5.881, -2.772, 0.0], [-3.921, -6.931, 0.0], [-3.921, -1.386, 0.0], [-7.841, -1.386, 0.0], [-7.841, 4.158, 0.0], [-7.841, -6.931, 0.0], [-11.762, -5.545, 1.96], [-3.921, -5.545, 1.96], [-7.841, -5.545, 1.96], [-7.841, 0.0, 1.96], [-3.921, 0.0, 1.96], [-1.96, -4.158, 1.96], [-1.96, 1.386, 1.96], [-5.881, 1.386, 1.96], [-9.802, -4.158, 1.96], [-5.881, -4.158, 1.96], [-9.802, -2.772, 3.921], [-1.96, -2.772, 3.921], [-5.881, -2.772, 3.921], [-5.881, 2.772, 3.921], [-5.881, -8.317, 3.921], [-7.841, 4.158, 3.921], [-3.921, -6.931, 3.921], [-7.841, -6.931, 3.921], [-7.841, -1.386, 3.921], [-3.921, -1.386, 3.921], [-7.869, -0.014, 5.877], [0.01, 0.027, 5.844], [-3.944, 0.055, 5.82], [-7.825, -5.552, 5.899], [-3.894, -5.596, 5.938], [-9.792, -4.158, 5.904], [-1.985, -4.147, 5.899], [-5.856, -4.189, 5.897], [-5.914, 1.404, 5.884], [-1.938, 1.396, 5.864], [-7.873, -1.491, 7.796], [-4.005, -1.302, 7.751], [-2.009, -2.651, 7.788], [-5.909, 2.83, 7.819], [-7.783, -6.98, 7.836], [-7.867, 4.238, 7.8], [-5.821, -8.369, 7.863], [-5.879, -2.806, 7.867], [-3.85, -6.923, 8.009], [-9.794, -2.935, 7.992], [-7.93, 0.197, 9.48], [-4.137, 0.142, 9.668], [-6.061, 1.615, 9.866], [-1.867, -3.837, 9.84], [-2.037, 1.304, 9.831], [-3.758, -5.347, 9.981], [-5.865, -4.181, 9.903], [-9.712, -4.57, 9.976], [-7.592, -5.874, 9.964], [-7.922, 5.304, 9.978], [-4.043, -1.407, 11.154], [-7.937, 3.084, 11.26], [-8.062, -1.222, 11.328], [-6.304, -7.791, 11.288], [-5.948, -2.322, 11.465], [-3.92, -7.11, 11.62], [-9.716, -2.898, 11.67], [-8.586, -0.157, 13.488], [-4.101, -10.257, 13.556], [-9.325, -6.574, 13.551], [-3.442, -3.818, 13.609], [-6.725, -8.37, 13.583], [-5.993, -2.028, 13.679], [-8.326, 3.13, 13.806], [-9.081, -3.364, 13.786], [-6.396, -5.188, 13.769], [-5.722, 1.272, 13.777], [-3.798, -6.983, 13.954], [-3.108, -0.591, 13.978], [-1.638, -4.128, 15.219], [-10.222, -5.074, 15.25], [-6.387, 3.109, 15.286], [-6.926, -0.368, 15.243], [-7.584, -6.836, 15.252], [-5.009, -8.761, 15.26], [-9.559, -1.46, 15.297], [-1.088, -0.569, 15.326], [-3.819, 1.305, 15.312], [-7.013, -3.422, 15.333], [-4.531, -5.114, 15.358], [-4.295, -2.334, 15.333], [-4.621, 2.841, 17.13], [-7.231, 4.674, 17.145], [-7.549, 1.429, 16.953], [-7.884, -1.769, 17.134], [-8.241, -5.032, 16.952], [-2.014, 0.981, 17.136], [-2.309, -2.291, 16.936], [-2.646, -5.467, 17.096], [-10.836, -3.163, 16.902], [-4.949, -0.395, 16.949], [-5.311, -3.63, 17.184], [-5.625, -6.88, 16.95], [-6.556, 2.853, 18.727], [-1.349, -0.87, 18.723], [-1.483, -3.843, 18.735], [-9.848, -1.756, 18.723], [-10.007, -4.744, 18.715], [-3.976, 1.017, 18.734], [-4.086, -1.979, 18.704], [-4.6, -5.48, 18.716], [-4.751, -8.446, 18.718], [-6.704, -0.133, 18.732], [-7.264, -3.61, 18.731], [-7.391, -6.596, 18.733], [-5.717, 1.286, 20.454], [-8.334, 3.131, 20.442], [-8.659, -0.115, 20.373], [-9.001, -3.325, 20.447], [-9.322, -6.569, 20.362], [-3.103, -0.56, 20.438], [-3.434, -3.809, 20.367], [-3.758, -7.033, 20.443], [-4.099, -10.274, 20.362], [-6.039, -1.964, 20.358], [-6.366, -5.181, 20.427], [-6.704, -8.423, 20.361], [-6.497, 2.974, 22.087], [-1.264, -0.72, 22.093], [-1.558, -3.929, 22.096], [-9.764, -1.645, 22.093], [-10.058, -4.844, 22.084], [-3.871, 1.115, 22.095], [-4.164, -2.074, 22.1], [-4.537, -5.353, 22.09], [-4.834, -8.549, 22.089], [-6.777, -0.232, 22.094], [-7.143, -3.505, 22.085], [-7.432, -6.686, 22.085], [-4.619, 2.859, 23.712], [-7.228, 4.699, 23.72], [-7.544, 1.465, 23.828], [-7.886, -1.773, 23.715], [-8.205, -5.006, 23.833], [-2.012, 1.001, 23.735], [-2.315, -2.227, 23.842], [-2.662, -5.469, 23.732], [-10.829, -3.168, 23.833], [-4.931, -0.377, 23.845], [-5.276, -3.619, 23.722], [-5.599, -6.86, 23.845], [-6.366, 3.146, 25.451], [-1.116, -0.535, 25.455], [-1.649, -4.074, 25.446], [-9.649, -1.513, 25.444], [-10.137, -4.992, 25.462], [-3.771, 1.327, 25.458], [-4.269, -2.217, 25.45], [-4.423, -5.178, 25.45], [-4.923, -8.695, 25.474], [-6.89, -0.373, 25.444], [-7.043, -3.336, 25.444], [-7.551, -6.832, 25.478], [-5.734, 1.299, 27.046], [-8.326, 3.161, 27.022], [-8.649, -0.1, 27.225], [-8.984, -3.342, 27.066], [-9.311, -6.548, 27.292], [-3.082, -0.525, 27.006], [-3.413, -3.772, 27.23], [-3.751, -7.039, 27.032], [-4.044, -10.236, 27.273], [-6.04, -1.936, 27.243], [-6.392, -5.17, 27.038], [-6.68, -8.386, 27.277]]}}, {"contact_face": "(0001)", "contact_strains_percent": [-0.9, -2.9], "area_angstrom2": 108.7, "formula": "Ge65Nb60S72Si63", "electron_barrier_eV": 0.37, "hole_barrier_eV": 0.66, "interface_energy_J_per_m2": 0.64, "rough_electron_barriers_at_the_semiconductors_upper_and_lower_faces_from_the_field_in_its_middle_eV": [0.68, 0.07], "k_mesh": [6, 2, 1], "largest_force_eV_per_angstrom": 0.109, "relaxation_settled": true, "thickest_mixed_layer_angstrom": 0.0, "contact_atoms": 132, "contact_atoms_over_3.6_angstrom_from_the_semiconductors": 108, "structure_from_the_learned_potential": {"lattice_angstrom": [[0.0, 5.545, 0.0], [-19.603, 0.0, 0.0], [-5.117, -0.491, 44.656]], "species": ["Nb", "Nb", "Nb", "Nb", "Nb", "Nb", "Nb", "Nb", "Nb", "Nb", "Nb", "Nb", "S", "S", "S", "S", "S", "S", "S", "S", "S", "S", "S", "S", "Si", "Si", "Ge", "Si", "Si", "Ge", "Ge", "Ge", "Ge", "Si", "Ge", "Ge", "Si", "Si", "Ge", "Si", "Ge", "Ge", "Si", "Si", "Si", "Si", "Ge", "Si", "Si", "Si", "Ge", "Ge", "Ge", "Ge", "Si", "Si", "Si", "Si", "Si", "Ge", "Ge", "Ge", "Ge", "Ge", "Si", "Si", "Si", "Si", "Si", "Ge", "Ge", "Ge", "Ge", "Ge", "Si", "Si", "Si", "Si", "Si", "Ge", "Ge", "Ge", "Ge", "Ge", "Si", "Si", "Si", "Si", "Si", "Ge", "Ge", "Ge", "Ge", "Ge", "Si", "Si", "Si", "Si", "Si", "Ge", "Ge", "Ge", "Ge", "Ge", "Si", "Si", "Si", "Si", "Si", "Ge", "Ge", "Ge", "Ge", "Ge", "Si", "Si", "Si", "Si", "Si", "Ge", "Ge", "Ge", "Ge", "Ge", "Ge", "Ge", "Ge", "Si", "Si", "Si", "Ge", "Ge", "Si", "Si", "Si", "Si", "Ge", "Ge", "Si", "Ge", "Ge", "Si", "Si", "Ge", "Ge", "Ge", "Ge", "Ge", "Ge", "Si", "Si", "Si", "S", "S", "S", "S", "S", "S", "S", "S", "S", "S", "S", "S", "Nb", "Nb", "Nb", "Nb", "Nb", "Nb", "Nb", "Nb", "Nb", "Nb", "Nb", "Nb", "S", "S", "S", "S", "S", "S", "S", "S", "S", "S", "S", "S", "Nb", "Nb", "Nb", "Nb", "Nb", "Nb", "Nb", "Nb", "Nb", "Nb", "Nb", "Nb", "S", "S", "S", "S", "S", "S", "S", "S", "S", "S", "S", "S", "Nb", "Nb", "Nb", "Nb", "Nb", "Nb", "Nb", "Nb", "Nb", "Nb", "Nb", "Nb", "S", "S", "S", "S", "S", "S", "S", "S", "S", "S", "S", "S", "Nb", "Nb", "Nb", "Nb", "Nb", "Nb", "Nb", "Nb", "Nb", "Nb", "Nb", "Nb", "S", "S", "S", "S", "S", "S", "S", "S", "S", "S", "S", "S"], "cartesian_positions_angstrom": [[-3.798, 3.509, -15.7], [-2.162, 1.138, -15.62], [-5.427, 1.117, -15.559], [-0.569, 3.513, -15.625], [-6.981, 3.516, -15.542], [-13.608, 3.522, -15.424], [-10.252, 3.52, -15.437], [-16.963, 3.524, -15.474], [-18.548, 1.149, -15.444], [-8.629, 1.16, -15.378], [-15.28, 1.217, -15.32], [-11.931, 1.222, -15.3], [-2.217, 4.646, -14.237], [-5.291, 4.644, -14.142], [-15.323, 4.659, -14.006], [-11.917, 4.659, -13.991], [-8.539, 4.647, -14.01], [-18.673, 4.654, -14.052], [-3.764, 1.827, -13.955], [-0.748, 1.872, -13.824], [-6.839, 1.858, -13.752], [-10.194, 1.853, -13.642], [-17.043, 1.861, -13.678], [-13.623, 1.858, -13.625], [-1.819, 2.839, -11.957], [-6.034, 2.773, -11.792], [-3.981, 4.082, -11.883], [-17.483, 2.78, -11.666], [-9.896, 2.776, -11.623], [-19.422, 4.156, -11.755], [-15.582, 4.172, -11.683], [-11.787, 4.17, -11.668], [-7.972, 4.148, -11.709], [-13.684, 2.791, -11.6], [-1.925, 1.401, -9.975], [-5.925, 1.355, -9.864], [-3.925, 5.559, -9.945], [-19.545, 5.59, -9.844], [-17.574, 1.374, -9.752], [-7.896, 5.556, -9.786], [-9.841, 1.366, -9.716], [-13.704, 1.376, -9.698], [-15.635, 5.555, -9.748], [-11.778, 5.552, -9.734], [-1.963, 2.754, -7.946], [-5.859, 2.764, -7.896], [-3.905, 4.182, -7.934], [-17.645, 2.788, -7.823], [-9.797, 2.778, -7.793], [-13.718, 2.779, -7.774], [-0.01, 4.167, -7.888], [-7.826, 4.144, -7.844], [-15.675, 4.15, -7.808], [-11.758, 4.146, -7.798], [-11.755, 0.008, -5.863], [-7.817, -0.001, -5.887], [-3.91, -0.014, -5.918], [-0.02, -0.005, -5.902], [-15.694, 0.01, -5.868], [-13.722, 1.371, -5.85], [-9.784, 1.373, -5.86], [-5.858, 1.395, -5.904], [-1.966, 1.406, -5.924], [-17.66, 1.384, -5.877], [-9.802, 2.772, -3.921], [-5.881, 2.772, -3.921], [-1.96, 2.772, -3.921], [-17.643, 2.772, -3.921], [-13.722, 2.772, -3.921], [-11.762, 4.158, -3.921], [-7.841, 4.158, -3.921], [-3.921, 4.158, -3.921], [0.0, 4.158, -3.921], [-15.682, 4.158, -3.921], [-7.841, 0.0, -1.96], [-3.921, 0.0, -1.96], [0.0, 0.0, -1.96], [-15.682, 0.0, -1.96], [-11.762, 0.0, -1.96], [-9.802, 1.386, -1.96], [-5.881, 1.386, -1.96], [-1.96, 1.386, -1.96], [-17.643, 1.386, -1.96], [-13.722, 1.386, -1.96], [-5.881, 2.772, 0.0], [-1.96, 2.772, 0.0], [-17.643, 2.772, 0.0], [-13.722, 2.772, 0.0], [-9.802, 2.772, 0.0], [-7.841, 4.158, 0.0], [-3.921, 4.158, 0.0], [0.0, 4.158, 0.0], [-15.682, 4.158, 0.0], [-11.762, 4.158, 0.0], [-3.921, 0.0, 1.96], [0.0, 0.0, 1.96], [-15.682, 0.0, 1.96], [-11.762, 0.0, 1.96], [-7.841, 0.0, 1.96], [-5.881, 1.386, 1.96], [-1.96, 1.386, 1.96], [-17.643, 1.386, 1.96], [-13.722, 1.386, 1.96], [-9.802, 1.386, 1.96], [-1.96, 2.772, 3.921], [-17.643, 2.772, 3.921], [-13.722, 2.772, 3.921], [-9.802, 2.772, 3.921], [-5.881, 2.772, 3.921], [-3.921, 4.158, 3.921], [0.0, 4.158, 3.921], [-15.682, 4.158, 3.921], [-11.762, 4.158, 3.921], [-7.841, 4.158, 3.921], [-0.03, 0.022, 5.877], [-15.701, 0.026, 5.849], [-11.737, -0.014, 5.874], [-7.816, -0.031, 5.909], [-3.941, -0.006, 5.907], [-1.991, 1.408, 5.895], [-17.672, 1.41, 5.896], [-13.711, 1.364, 5.871], [-9.77, 1.368, 5.893], [-5.875, 1.398, 5.912], [-11.721, 4.084, 7.79], [-15.691, 4.156, 7.77], [-7.794, 4.108, 7.877], [-2.021, 2.824, 7.852], [-17.696, 2.842, 7.842], [-13.724, 2.771, 7.813], [-0.066, 4.238, 7.868], [-3.969, 4.225, 7.929], [-9.744, 2.69, 7.905], [-5.852, 2.696, 7.956], [-11.773, 5.531, 9.676], [-15.693, 5.599, 9.666], [-13.718, 1.351, 9.754], [-17.641, 1.411, 9.774], [-0.072, 0.182, 9.795], [-9.756, 1.206, 9.86], [-2.058, 1.583, 9.904], [-7.753, 5.372, 9.918], [-3.841, 5.508, 10.019], [-5.961, 1.44, 10.072], [-2.703, 3.623, 11.541], [-7.4, 3.491, 11.583], [-11.732, 4.058, 11.507], [-15.681, 4.114, 11.488], [-0.128, 4.142, 11.593], [-17.678, 2.836, 11.697], [-13.724, 2.767, 11.688], [-9.745, 2.717, 11.733], [-12.065, 5.079, 13.622], [-15.505, 5.106, 13.608], [-18.891, 5.092, 13.682], [-8.792, 5.067, 13.709], [-5.628, 5.084, 13.745], [-2.444, 5.088, 13.8], [-17.211, 2.315, 13.864], [-10.4, 2.27, 13.897], [-3.998, 2.335, 13.938], [-13.798, 2.301, 13.89], [-0.822, 2.3, 14.007], [-7.208, 2.326, 14.019], [-13.798, 0.189, 15.249], [-17.132, 0.242, 15.284], [-10.487, 0.221, 15.333], [-15.515, 3.429, 15.357], [-12.098, 3.41, 15.377], [-7.231, 0.268, 15.41], [-4.032, 0.326, 15.432], [-5.581, 3.384, 15.469], [-0.782, 0.272, 15.426], [-18.773, 3.423, 15.441], [-8.86, 3.399, 15.472], [-2.428, 3.382, 15.504], [-2.382, 1.369, 17.184], [-0.749, 4.15, 17.285], [-5.642, 1.373, 17.19], [-4.012, 4.164, 17.312], [-8.916, 1.347, 17.132], [-7.261, 4.141, 17.289], [-12.19, 1.346, 17.026], [-10.552, 4.132, 17.244], [-15.454, 1.353, 16.988], [-13.819, 4.121, 17.148], [-18.707, 1.375, 17.092], [-17.084, 4.156, 17.202], [-4.001, 0.589, 18.913], [-2.363, 3.128, 18.934], [-7.284, 0.583, 18.889], [-5.636, 3.125, 18.94], [-10.588, 0.587, 18.837], [-8.923, 3.098, 18.903], [-13.838, 0.568, 18.789], [-12.219, 3.083, 18.852], [-17.059, 0.592, 18.817], [-15.453, 3.092, 18.833], [-0.706, 0.594, 18.878], [-18.698, 3.116, 18.889], [-2.332, 5.115, 20.61], [-0.703, 2.33, 20.604], [-5.632, 5.112, 20.624], [-3.98, 2.339, 20.625], [-8.943, 5.102, 20.58], [-7.289, 2.328, 20.604], [-12.229, 5.088, 20.539], [-10.594, 2.321, 20.569], [-15.462, 5.083, 20.533], [-13.856, 2.299, 20.548], [-18.682, 5.103, 20.573], [-17.072, 2.314, 20.574], [-3.953, 0.576, 22.317], [-2.312, 3.137, 22.287], [-7.29, 0.564, 22.297], [-5.634, 3.106, 22.272], [-10.604, 0.554, 22.274], [-8.947, 3.102, 22.251], [-13.87, 0.542, 22.279], [-12.25, 3.126, 22.24], [-17.069, 0.548, 22.303], [-15.469, 3.155, 22.262], [-0.686, 0.566, 22.321], [-18.682, 3.16, 22.285], [-2.315, 1.379, 24.087], [-0.693, 4.168, 23.977], [-5.617, 1.341, 24.041], [-3.961, 4.136, 23.905], [-8.949, 1.332, 24.025], [-7.285, 4.109, 23.873], [-12.243, 1.356, 24.031], [-10.603, 4.118, 23.87], [-15.473, 1.39, 24.089], [-13.865, 4.152, 23.929], [-18.681, 1.397, 24.116], [-17.078, 4.172, 23.989], [-3.955, 0.27, 25.708], [-2.344, 3.416, 25.683], [-7.265, 0.249, 25.644], [-5.611, 3.388, 25.587], [-10.615, 0.254, 25.661], [-8.947, 3.378, 25.57], [-13.859, 0.287, 25.748], [-12.229, 3.38, 25.622], [-17.079, 0.309, 25.826], [-15.457, 3.413, 25.724], [-0.708, 0.305, 25.807], [-18.696, 3.43, 25.755], [-2.376, 5.097, 27.559], [-0.752, 2.331, 27.393], [-5.619, 5.071, 27.404], [-3.997, 2.295, 27.263], [-8.934, 5.078, 27.354], [-7.27, 2.297, 27.151], [-12.211, 5.059, 27.46], [-10.581, 2.283, 27.193], [-15.437, 5.102, 27.606], [-13.812, 2.299, 27.336], [-18.709, 5.121, 27.642], [-17.068, 2.332, 27.416]]}, "structure_relaxed_in_r2scan": {"lattice_angstrom": [[0.0, 5.545, 0.0], [-19.603, 0.0, 0.0], [-5.251, -0.414, 44.49]], "species": ["Nb", "Nb", "Nb", "Nb", "Nb", "Nb", "Nb", "Nb", "Nb", "Nb", "Nb", "Nb", "S", "S", "S", "S", "S", "S", "S", "S", "S", "S", "S", "S", "Si", "Si", "Ge", "Si", "Si", "Ge", "Ge", "Ge", "Ge", "Si", "Ge", "Ge", "Si", "Si", "Ge", "Si", "Ge", "Ge", "Si", "Si", "Si", "Si", "Ge", "Si", "Si", "Si", "Ge", "Ge", "Ge", "Ge", "Si", "Si", "Si", "Si", "Si", "Ge", "Ge", "Ge", "Ge", "Ge", "Si", "Si", "Si", "Si", "Si", "Ge", "Ge", "Ge", "Ge", "Ge", "Si", "Si", "Si", "Si", "Si", "Ge", "Ge", "Ge", "Ge", "Ge", "Si", "Si", "Si", "Si", "Si", "Ge", "Ge", "Ge", "Ge", "Ge", "Si", "Si", "Si", "Si", "Si", "Ge", "Ge", "Ge", "Ge", "Ge", "Si", "Si", "Si", "Si", "Si", "Ge", "Ge", "Ge", "Ge", "Ge", "Si", "Si", "Si", "Si", "Si", "Ge", "Ge", "Ge", "Ge", "Ge", "Ge", "Ge", "Ge", "Si", "Si", "Si", "Ge", "Ge", "Si", "Si", "Si", "Si", "Ge", "Ge", "Si", "Ge", "Ge", "Si", "Si", "Ge", "Ge", "Ge", "Ge", "Ge", "Ge", "Si", "Si", "Si", "S", "S", "S", "S", "S", "S", "S", "S", "S", "S", "S", "S", "Nb", "Nb", "Nb", "Nb", "Nb", "Nb", "Nb", "Nb", "Nb", "Nb", "Nb", "Nb", "S", "S", "S", "S", "S", "S", "S", "S", "S", "S", "S", "S", "Nb", "Nb", "Nb", "Nb", "Nb", "Nb", "Nb", "Nb", "Nb", "Nb", "Nb", "Nb", "S", "S", "S", "S", "S", "S", "S", "S", "S", "S", "S", "S", "Nb", "Nb", "Nb", "Nb", "Nb", "Nb", "Nb", "Nb", "Nb", "Nb", "Nb", "Nb", "S", "S", "S", "S", "S", "S", "S", "S", "S", "S", "S", "S", "Nb", "Nb", "Nb", "Nb", "Nb", "Nb", "Nb", "Nb", "Nb", "Nb", "Nb", "Nb", "S", "S", "S", "S", "S", "S", "S", "S", "S", "S", "S", "S"], "cartesian_positions_angstrom": [[-3.645, 3.401, -15.594], [-2.045, 1.073, -15.544], [-5.269, 1.086, -15.444], [-0.448, 3.396, -15.61], [-6.811, 3.424, -15.444], [-13.49, 3.449, -15.381], [-10.172, 3.446, -15.379], [-16.868, 3.43, -15.448], [-18.404, 1.098, -15.455], [-8.494, 1.162, -15.296], [-15.177, 1.178, -15.287], [-11.83, 1.2, -15.239], [-2.037, 4.499, -14.154], [-5.126, 4.579, -14.008], [-15.238, 4.586, -13.981], [-11.829, 4.6, -13.926], [-8.431, 4.582, -13.976], [-18.558, 4.579, -14.027], [-3.532, 1.74, -13.779], [-0.532, 1.737, -13.797], [-6.718, 1.761, -13.62], [-10.109, 1.792, -13.563], [-16.953, 1.768, -13.628], [-13.549, 1.796, -13.563], [-2.04, 2.971, -12.147], [-6.075, 2.771, -11.675], [-4.136, 4.142, -11.74], [-17.546, 2.766, -11.675], [-9.906, 2.748, -11.574], [-19.506, 4.115, -11.766], [-15.619, 4.13, -11.668], [-11.81, 4.12, -11.613], [-8.001, 4.132, -11.666], [-13.714, 2.746, -11.573], [-1.997, 1.509, -10.077], [-5.971, 1.377, -9.767], [-3.971, 5.634, -9.886], [-19.629, 5.62, -9.905], [-17.628, 1.367, -9.769], [-7.91, 5.547, -9.751], [-9.855, 1.349, -9.682], [-13.739, 1.348, -9.681], [-15.684, 5.546, -9.752], [-11.796, 5.547, -9.714], [-1.984, 2.76, -7.979], [-5.894, 2.8, -7.846], [-3.924, 4.194, -7.924], [-17.684, 2.795, -7.848], [-9.824, 2.778, -7.777], [-13.751, 2.777, -7.777], [-0.046, 4.194, -7.928], [-7.867, 4.148, -7.81], [-15.71, 4.143, -7.812], [-11.787, 4.133, -7.787], [-11.778, 0.007, -5.859], [-7.839, 0.012, -5.87], [-3.916, -0.006, -5.911], [-0.035, -0.006, -5.913], [-15.717, 0.01, -5.871], [-13.746, 1.371, -5.851], [-9.81, 1.372, -5.851], [-5.872, 1.396, -5.889], [-1.975, 1.421, -5.939], [-17.682, 1.395, -5.889], [-9.802, 2.772, -3.921], [-5.881, 2.772, -3.921], [-1.96, 2.772, -3.921], [-17.643, 2.772, -3.921], [-13.722, 2.772, -3.921], [-11.762, 4.158, -3.921], [-7.841, 4.158, -3.921], [-3.921, 4.158, -3.921], [0.0, 4.158, -3.921], [-15.682, 4.158, -3.921], [-7.841, 0.0, -1.96], [-3.921, 0.0, -1.96], [0.0, 0.0, -1.96], [-15.682, 0.0, -1.96], [-11.762, 0.0, -1.96], [-9.802, 1.386, -1.96], [-5.881, 1.386, -1.96], [-1.96, 1.386, -1.96], [-17.643, 1.386, -1.96], [-13.722, 1.386, -1.96], [-5.881, 2.772, 0.0], [-1.96, 2.772, 0.0], [-17.643, 2.772, 0.0], [-13.722, 2.772, 0.0], [-9.802, 2.772, 0.0], [-7.841, 4.158, 0.0], [-3.921, 4.158, 0.0], [0.0, 4.158, 0.0], [-15.682, 4.158, 0.0], [-11.762, 4.158, 0.0], [-3.921, 0.0, 1.96], [0.0, 0.0, 1.96], [-15.682, 0.0, 1.96], [-11.762, 0.0, 1.96], [-7.841, 0.0, 1.96], [-5.881, 1.386, 1.96], [-1.96, 1.386, 1.96], [-17.643, 1.386, 1.96], [-13.722, 1.386, 1.96], [-9.802, 1.386, 1.96], [-1.96, 2.772, 3.921], [-17.643, 2.772, 3.921], [-13.722, 2.772, 3.921], [-9.802, 2.772, 3.921], [-5.881, 2.772, 3.921], [-3.921, 4.158, 3.921], [0.0, 4.158, 3.921], [-15.682, 4.158, 3.921], [-11.762, 4.158, 3.921], [-7.841, 4.158, 3.921], [-0.017, 0.026, 5.875], [-15.688, 0.03, 5.853], [-11.734, -0.006, 5.873], [-7.811, -0.024, 5.896], [-3.934, -0.004, 5.897], [-1.982, 1.407, 5.887], [-17.661, 1.41, 5.899], [-13.706, 1.374, 5.88], [-9.77, 1.372, 5.898], [-5.87, 1.397, 5.904], [-11.709, 4.103, 7.797], [-15.679, 4.161, 7.775], [-7.785, 4.123, 7.855], [-2.0, 2.82, 7.834], [-17.675, 2.848, 7.848], [-13.706, 2.79, 7.827], [-0.051, 4.232, 7.86], [-3.959, 4.222, 7.906], [-9.733, 2.718, 7.899], [-5.845, 2.694, 7.938], [-11.74, 5.556, 9.686], [-15.68, 5.614, 9.667], [-13.699, 1.355, 9.769], [-17.627, 1.425, 9.791], [-0.036, 0.177, 9.789], [-9.738, 1.262, 9.874], [-2.022, 1.571, 9.865], [-7.769, 5.382, 9.892], [-3.813, 5.499, 9.995], [-5.954, 1.441, 10.058], [-2.695, 3.54, 11.484], [-7.285, 3.538, 11.551], [-11.693, 4.055, 11.497], [-15.675, 4.122, 11.484], [-0.174, 4.104, 11.545], [-17.682, 2.858, 11.713], [-13.704, 2.786, 11.689], [-9.664, 2.792, 11.743], [-12.037, 5.095, 13.589], [-15.515, 5.122, 13.581], [-18.947, 5.084, 13.675], [-8.736, 5.077, 13.74], [-5.616, 5.054, 13.832], [-2.48, 5.093, 13.847], [-17.248, 2.31, 13.866], [-10.362, 2.273, 13.9], [-4.023, 2.305, 13.961], [-13.79, 2.306, 13.871], [-0.874, 2.286, 14.027], [-7.191, 2.283, 14.055], [-13.786, 0.136, 15.219], [-17.172, 0.166, 15.269], [-10.459, 0.167, 15.338], [-15.52, 3.448, 15.35], [-12.083, 3.428, 15.373], [-7.208, 0.241, 15.495], [-4.033, 0.364, 15.512], [-5.585, 3.316, 15.535], [-0.822, 0.25, 15.461], [-18.86, 3.408, 15.469], [-8.795, 3.387, 15.511], [-2.497, 3.338, 15.545], [-2.389, 1.361, 17.204], [-0.769, 4.132, 17.298], [-5.639, 1.353, 17.235], [-4.024, 4.166, 17.328], [-8.927, 1.32, 17.113], [-7.266, 4.122, 17.33], [-12.193, 1.318, 16.951], [-10.551, 4.126, 17.241], [-15.458, 1.326, 16.881], [-13.818, 4.102, 17.144], [-18.706, 1.335, 17.06], [-17.097, 4.139, 17.19], [-3.983, 0.55, 18.949], [-2.406, 3.141, 18.918], [-7.303, 0.559, 18.908], [-5.612, 3.133, 18.936], [-10.601, 0.599, 18.813], [-8.942, 3.065, 18.869], [-13.87, 0.606, 18.735], [-12.165, 3.008, 18.78], [-17.017, 0.613, 18.774], [-15.494, 2.997, 18.749], [-0.739, 0.577, 18.883], [-18.703, 3.064, 18.837], [-2.326, 5.102, 20.613], [-0.702, 2.35, 20.55], [-5.648, 5.102, 20.613], [-3.989, 2.351, 20.61], [-8.972, 5.089, 20.552], [-7.306, 2.341, 20.548], [-12.248, 5.081, 20.493], [-10.614, 2.336, 20.551], [-15.454, 5.073, 20.499], [-13.86, 2.314, 20.484], [-18.665, 5.098, 20.541], [-17.053, 2.326, 20.54], [-3.966, 0.588, 22.261], [-2.3, 3.093, 22.246], [-7.314, 0.573, 22.233], [-5.69, 3.065, 22.229], [-10.62, 0.567, 22.23], [-8.931, 3.057, 22.223], [-13.866, 0.58, 22.262], [-12.286, 3.068, 22.232], [-17.059, 0.593, 22.27], [-15.426, 3.075, 22.253], [-0.679, 0.607, 22.261], [-18.696, 3.099, 22.252], [-2.327, 1.356, 24.051], [-0.7, 4.165, 23.872], [-5.648, 1.321, 24.004], [-3.995, 4.109, 23.809], [-8.958, 1.32, 23.995], [-7.311, 4.111, 23.799], [-12.242, 1.366, 24.035], [-10.604, 4.112, 23.796], [-15.459, 1.393, 24.1], [-13.848, 4.165, 23.874], [-18.682, 1.391, 24.096], [-17.069, 4.161, 23.904], [-3.987, 0.224, 25.621], [-2.363, 3.451, 25.598], [-7.302, 0.222, 25.587], [-5.662, 3.398, 25.531], [-10.602, 0.25, 25.608], [-8.962, 3.372, 25.529], [-13.836, 0.282, 25.714], [-12.203, 3.421, 25.599], [-17.083, 0.276, 25.764], [-15.433, 3.476, 25.682], [-0.699, 0.264, 25.716], [-18.712, 3.479, 25.684], [-2.374, 5.111, 27.471], [-0.762, 2.343, 27.259], [-5.636, 5.08, 27.348], [-4.001, 2.302, 27.115], [-8.947, 5.071, 27.342], [-7.299, 2.29, 27.071], [-12.188, 5.102, 27.475], [-10.576, 2.292, 27.132], [-15.442, 5.149, 27.581], [-13.8, 2.344, 27.269], [-18.723, 5.148, 27.587], [-17.08, 2.355, 27.292]]}}, {"contact_face": "(0001)", "contact_strains_percent": [-2.9, -4.9], "area_angstrom2": 87.0, "formula": "Ge52Nb50S61Si50", "electron_barrier_eV": 0.43, "hole_barrier_eV": 0.61, "interface_energy_J_per_m2": 0.86, "rough_electron_barriers_at_the_semiconductors_upper_and_lower_faces_from_the_field_in_its_middle_eV": [0.75, 0.11], "k_mesh": [6, 2, 1], "largest_force_eV_per_angstrom": 0.102, "relaxation_settled": true, "thickest_mixed_layer_angstrom": 0.6, "contact_atoms": 111, "contact_atoms_over_3.6_angstrom_from_the_semiconductors": 90, "structure_from_the_learned_potential": {"lattice_angstrom": [[0.0, 5.545, 0.0], [-15.682, 0.0, 0.0], [1.767, -0.623, 45.253]], "species": ["Nb", "Nb", "Nb", "Nb", "Nb", "Nb", "Nb", "Nb", "Nb", "Nb", "S", "S", "S", "S", "S", "S", "S", "S", "S", "S", "Si", "Si", "Ge", "Si", "Si", "Ge", "Ge", "Ge", "Ge", "Ge", "Si", "Si", "Ge", "Ge", "Si", "Si", "Si", "Si", "Ge", "Si", "Si", "Ge", "Ge", "Ge", "Si", "Si", "Si", "Si", "Ge", "Ge", "Ge", "Ge", "Si", "Si", "Si", "Si", "Ge", "Ge", "Ge", "Ge", "Si", "Si", "Si", "Si", "Ge", "Ge", "Ge", "Ge", "Si", "Si", "Si", "Si", "Ge", "Ge", "Ge", "Ge", "Si", "Si", "Si", "Si", "Ge", "Ge", "Ge", "Ge", "Si", "Si", "Si", "Si", "Ge", "Ge", "Ge", "Ge", "Si", "Si", "Si", "Si", "Ge", "Ge", "Ge", "Ge", "Ge", "Si", "Ge", "Ge", "Si", "Ge", "Si", "Si", "Si", "Ge", "Ge", "Si", "Si", "Ge", "Ge", "Si", "S", "Ge", "Ge", "Ge", "Ge", "Si", "Si", "S", "S", "S", "S", "S", "S", "S", "S", "S", "S", "Nb", "Nb", "Nb", "Nb", "Nb", "Nb", "Nb", "Nb", "Nb", "Nb", "S", "S", "S", "S", "S", "S", "S", "S", "S", "S", "Nb", "Nb", "Nb", "Nb", "Nb", "Nb", "Nb", "Nb", "Nb", "Nb", "S", "S", "S", "S", "S", "S", "S", "S", "S", "S", "Nb", "Nb", "Nb", "Nb", "Nb", "Nb", "Nb", "Nb", "Nb", "Nb", "S", "S", "S", "S", "S", "S", "S", "S", "S", "S", "Nb", "Nb", "Nb", "Nb", "Nb", "Nb", "Nb", "Nb", "Nb", "Nb", "S", "S", "S", "S", "S", "S", "S", "S", "S", "S"], "cartesian_positions_angstrom": [[-15.651, 3.648, -15.694], [-14.066, 1.18, -15.623], [-1.547, 1.174, -15.617], [-12.531, 3.643, -15.583], [-3.079, 3.645, -15.574], [-6.204, 3.646, -15.471], [-4.653, 1.164, -15.452], [-9.412, 3.645, -15.473], [-10.959, 1.164, -15.456], [-7.807, 1.21, -15.388], [-14.146, 4.762, -14.153], [-1.458, 4.759, -14.138], [-15.646, 1.938, -13.98], [-4.57, 4.735, -13.989], [-11.048, 4.735, -13.992], [-7.81, 4.737, -13.973], [-2.932, 1.962, -13.818], [-12.683, 1.966, -13.823], [-6.161, 1.952, -13.721], [-9.455, 1.953, -13.722], [-13.591, 2.811, -11.86], [-2.071, 2.798, -11.834], [-15.681, 4.105, -11.857], [-9.723, 2.77, -11.648], [-5.925, 2.769, -11.644], [-11.638, 4.166, -11.7], [-4.012, 4.165, -11.695], [-7.823, 4.161, -11.655], [-13.689, 1.384, -9.906], [-1.982, 1.376, -9.888], [0.005, 5.553, -9.913], [-11.722, 5.577, -9.788], [-9.765, 1.37, -9.729], [-5.899, 1.369, -9.726], [-3.948, 5.571, -9.779], [-7.832, 5.549, -9.73], [-13.733, 2.763, -7.909], [-1.938, 2.765, -7.901], [-15.674, 4.186, -7.907], [-9.804, 2.788, -7.805], [-5.87, 2.786, -7.802], [-11.772, 4.156, -7.848], [-3.899, 4.152, -7.841], [-7.835, 4.146, -7.795], [-11.78, 0.002, -5.884], [-7.84, 0.014, -5.863], [-3.898, 0.002, -5.882], [0.003, -0.008, -5.903], [-13.732, 1.401, -5.909], [-9.812, 1.379, -5.868], [-5.865, 1.377, -5.866], [-1.942, 1.399, -5.906], [-9.802, 2.772, -3.921], [-5.881, 2.772, -3.921], [-1.96, 2.772, -3.921], [-13.722, 2.772, -3.921], [-11.762, 4.158, -3.921], [-7.841, 4.158, -3.921], [-3.921, 4.158, -3.921], [0.0, 4.158, -3.921], [-7.841, 0.0, -1.96], [-3.921, 0.0, -1.96], [0.0, 0.0, -1.96], [-11.762, 0.0, -1.96], [-9.802, 1.386, -1.96], [-5.881, 1.386, -1.96], [-1.96, 1.386, -1.96], [-13.722, 1.386, -1.96], [-5.881, 2.772, 0.0], [-1.96, 2.772, 0.0], [-13.722, 2.772, 0.0], [-9.802, 2.772, 0.0], [-7.841, 4.158, 0.0], [-3.921, 4.158, 0.0], [0.0, 4.158, 0.0], [-11.762, 4.158, 0.0], [-3.921, 0.0, 1.96], [0.0, 0.0, 1.96], [-11.762, 0.0, 1.96], [-7.841, 0.0, 1.96], [-5.881, 1.386, 1.96], [-1.96, 1.386, 1.96], [-13.722, 1.386, 1.96], [-9.802, 1.386, 1.96], [-1.96, 2.772, 3.921], [-13.722, 2.772, 3.921], [-9.802, 2.772, 3.921], [-5.881, 2.772, 3.921], [-3.921, 4.158, 3.921], [0.0, 4.158, 3.921], [-11.762, 4.158, 3.921], [-7.841, 4.158, 3.921], [0.002, -0.007, 5.887], [-11.777, -0.036, 5.916], [-7.842, 0.012, 5.88], [-3.921, 0.011, 5.882], [-1.959, 1.386, 5.871], [-13.724, 1.373, 5.862], [-9.819, 1.377, 5.902], [-5.871, 1.41, 5.905], [-7.844, 4.151, 7.831], [-1.954, 2.788, 7.814], [-11.803, 4.09, 7.888], [-15.693, 4.166, 7.859], [-5.842, 2.831, 7.866], [-3.875, 4.237, 7.883], [-9.815, 2.75, 7.888], [-13.782, 2.684, 7.863], [-7.809, 5.589, 9.75], [-13.825, 1.186, 9.788], [-5.86, 1.418, 9.818], [-11.772, 5.479, 9.859], [-3.848, 0.161, 9.838], [-9.803, 1.325, 9.854], [-1.883, 1.577, 9.868], [-0.223, 5.38, 9.94], [-13.75, 2.825, 11.341], [-1.135, 3.527, 11.564], [-7.753, 4.132, 11.616], [-3.682, 4.142, 11.665], [-11.774, 3.991, 11.764], [-5.74, 2.847, 11.749], [-9.705, 2.735, 11.805], [-7.64, 5.02, 13.827], [-4.37, 5.01, 13.861], [-10.856, 5.016, 13.934], [-5.997, 2.259, 13.942], [-13.894, 5.016, 13.979], [-1.286, 5.002, 14.0], [-9.259, 2.242, 13.999], [-2.852, 2.218, 14.098], [-15.459, 2.238, 14.145], [-12.343, 2.228, 14.184], [-6.037, 0.297, 15.47], [-7.608, 3.295, 15.513], [-9.159, 0.293, 15.532], [-4.476, 3.293, 15.572], [-2.916, 0.275, 15.608], [-10.734, 3.31, 15.64], [-13.906, 3.284, 15.681], [-15.441, 0.301, 15.664], [-12.325, 0.262, 15.651], [-1.339, 3.27, 15.682], [-4.499, 1.34, 17.376], [-2.934, 4.109, 17.48], [-7.6, 1.343, 17.344], [-6.059, 4.13, 17.411], [-10.721, 1.337, 17.407], [-9.149, 4.126, 17.441], [-13.878, 1.337, 17.459], [-12.302, 4.108, 17.506], [-1.353, 1.329, 17.444], [-15.462, 4.114, 17.521], [-6.052, 0.448, 19.115], [-4.51, 3.119, 19.136], [-9.148, 0.455, 19.128], [-7.599, 3.123, 19.127], [-12.286, 0.465, 19.164], [-10.714, 3.117, 19.161], [-15.458, 0.465, 19.174], [-13.88, 3.119, 19.188], [-2.942, 0.454, 19.143], [-1.365, 3.116, 19.176], [-4.495, 5.001, 20.908], [-2.939, 2.233, 20.919], [-7.599, 4.998, 20.907], [-6.05, 2.222, 20.913], [-10.719, 5.01, 20.914], [-9.153, 2.229, 20.916], [-13.876, 5.016, 20.927], [-12.293, 2.24, 20.929], [-1.361, 5.013, 20.92], [-15.465, 2.243, 20.934], [-6.044, 0.43, 22.668], [-4.498, 3.153, 22.658], [-9.149, 0.43, 22.664], [-7.594, 3.151, 22.66], [-12.292, 0.428, 22.661], [-10.718, 3.144, 22.654], [-15.465, 0.43, 22.66], [-13.88, 3.14, 22.65], [-2.936, 0.433, 22.661], [-1.368, 3.145, 22.651], [-4.49, 1.356, 24.455], [-2.938, 4.122, 24.381], [-7.59, 1.356, 24.456], [-6.041, 4.136, 24.409], [-10.715, 1.332, 24.429], [-9.144, 4.122, 24.383], [-13.88, 1.32, 24.418], [-12.294, 4.099, 24.357], [-1.364, 1.331, 24.426], [-15.47, 4.099, 24.354], [-6.04, 0.328, 26.235], [-4.492, 3.279, 26.196], [-9.14, 0.304, 26.194], [-7.588, 3.279, 26.195], [-12.284, 0.282, 26.141], [-10.707, 3.27, 26.125], [-15.481, 0.282, 26.141], [-13.885, 3.27, 26.096], [-2.94, 0.304, 26.194], [-1.375, 3.269, 26.125], [-4.479, 5.02, 28.034], [-2.92, 2.223, 27.859], [-7.6, 5.02, 28.033], [-6.04, 2.239, 27.921], [-10.715, 4.995, 27.92], [-9.159, 2.222, 27.854], [-13.883, 5.01, 27.862], [-12.293, 2.23, 27.751], [-1.366, 4.994, 27.922], [-15.474, 2.228, 27.753]]}, "structure_relaxed_in_r2scan": {"lattice_angstrom": [[0.0, 5.545, 0.0], [-15.682, 0.0, 0.0], [1.627, -0.475, 45.039]], "species": ["Nb", "Nb", "Nb", "Nb", "Nb", "Nb", "Nb", "Nb", "Nb", "Nb", "S", "S", "S", "S", "S", "S", "S", "S", "S", "S", "Si", "Si", "Ge", "Si", "Si", "Ge", "Ge", "Ge", "Ge", "Ge", "Si", "Si", "Ge", "Ge", "Si", "Si", "Si", "Si", "Ge", "Si", "Si", "Ge", "Ge", "Ge", "Si", "Si", "Si", "Si", "Ge", "Ge", "Ge", "Ge", "Si", "Si", "Si", "Si", "Ge", "Ge", "Ge", "Ge", "Si", "Si", "Si", "Si", "Ge", "Ge", "Ge", "Ge", "Si", "Si", "Si", "Si", "Ge", "Ge", "Ge", "Ge", "Si", "Si", "Si", "Si", "Ge", "Ge", "Ge", "Ge", "Si", "Si", "Si", "Si", "Ge", "Ge", "Ge", "Ge", "Si", "Si", "Si", "Si", "Ge", "Ge", "Ge", "Ge", "Ge", "Si", "Ge", "Ge", "Si", "Ge", "Si", "Si", "Si", "Ge", "Ge", "Si", "Si", "Ge", "Ge", "Si", "S", "Ge", "Ge", "Ge", "Ge", "Si", "Si", "S", "S", "S", "S", "S", "S", "S", "S", "S", "S", "Nb", "Nb", "Nb", "Nb", "Nb", "Nb", "Nb", "Nb", "Nb", "Nb", "S", "S", "S", "S", "S", "S", "S", "S", "S", "S", "Nb", "Nb", "Nb", "Nb", "Nb", "Nb", "Nb", "Nb", "Nb", "Nb", "S", "S", "S", "S", "S", "S", "S", "S", "S", "S", "Nb", "Nb", "Nb", "Nb", "Nb", "Nb", "Nb", "Nb", "Nb", "Nb", "S", "S", "S", "S", "S", "S", "S", "S", "S", "S", "Nb", "Nb", "Nb", "Nb", "Nb", "Nb", "Nb", "Nb", "Nb", "Nb", "S", "S", "S", "S", "S", "S", "S", "S", "S", "S"], "cartesian_positions_angstrom": [[-15.46, 3.503, -15.593], [-13.913, 1.041, -15.57], [-1.382, 1.024, -15.514], [-12.422, 3.488, -15.587], [-2.833, 3.483, -15.48], [-6.026, 3.475, -15.389], [-4.507, 1.076, -15.392], [-9.339, 3.481, -15.415], [-10.757, 1.039, -15.478], [-7.671, 1.11, -15.319], [-13.937, 4.6, -14.083], [-1.241, 4.629, -13.992], [-15.405, 1.821, -13.827], [-4.399, 4.601, -13.948], [-10.943, 4.619, -13.962], [-7.695, 4.591, -13.934], [-2.776, 1.811, -13.691], [-12.477, 1.818, -13.805], [-6.039, 1.807, -13.614], [-9.358, 1.806, -13.638], [-13.826, 2.898, -12.033], [-2.09, 2.756, -11.696], [-15.86, 4.148, -11.662], [-9.802, 2.748, -11.633], [-5.952, 2.731, -11.59], [-11.751, 4.099, -11.687], [-4.031, 4.097, -11.634], [-7.87, 4.096, -11.622], [-13.77, 1.483, -9.998], [-2.044, 1.38, -9.771], [-0.051, 5.629, -9.827], [-11.818, 5.605, -9.845], [-9.828, 1.353, -9.734], [-5.93, 1.339, -9.693], [-3.978, 5.545, -9.748], [-7.88, 5.546, -9.737], [-13.761, 2.765, -7.936], [-1.985, 2.794, -7.841], [-15.702, 4.186, -7.886], [-9.856, 2.791, -7.825], [-5.915, 2.775, -7.788], [-11.821, 4.179, -7.887], [-3.955, 4.143, -7.809], [-7.881, 4.134, -7.806], [-11.801, -0.001, -5.896], [-7.874, 0.009, -5.87], [-3.932, 0.011, -5.871], [-0.009, -0.003, -5.893], [-13.747, 1.412, -5.92], [-9.842, 1.387, -5.877], [-5.903, 1.372, -5.856], [-1.965, 1.394, -5.884], [-9.802, 2.772, -3.921], [-5.881, 2.772, -3.921], [-1.96, 2.772, -3.921], [-13.722, 2.772, -3.921], [-11.762, 4.158, -3.921], [-7.841, 4.158, -3.921], [-3.921, 4.158, -3.921], [0.0, 4.158, -3.921], [-7.841, 0.0, -1.96], [-3.921, 0.0, -1.96], [0.0, 0.0, -1.96], [-11.762, 0.0, -1.96], [-9.802, 1.386, -1.96], [-5.881, 1.386, -1.96], [-1.96, 1.386, -1.96], [-13.722, 1.386, -1.96], [-5.881, 2.772, 0.0], [-1.96, 2.772, 0.0], [-13.722, 2.772, 0.0], [-9.802, 2.772, 0.0], [-7.841, 4.158, 0.0], [-3.921, 4.158, 0.0], [0.0, 4.158, 0.0], [-11.762, 4.158, 0.0], [-3.921, 0.0, 1.96], [0.0, 0.0, 1.96], [-11.762, 0.0, 1.96], [-7.841, 0.0, 1.96], [-5.881, 1.386, 1.96], [-1.96, 1.386, 1.96], [-13.722, 1.386, 1.96], [-9.802, 1.386, 1.96], [-1.96, 2.772, 3.921], [-13.722, 2.772, 3.921], [-9.802, 2.772, 3.921], [-5.881, 2.772, 3.921], [-3.921, 4.158, 3.921], [0.0, 4.158, 3.921], [-11.762, 4.158, 3.921], [-7.841, 4.158, 3.921], [-0.006, -0.012, 5.88], [-11.784, -0.037, 5.916], [-7.852, 0.011, 5.885], [-3.932, 0.009, 5.881], [-1.97, 1.38, 5.862], [-13.733, 1.369, 5.857], [-9.825, 1.376, 5.912], [-5.884, 1.407, 5.911], [-7.861, 4.152, 7.837], [-1.97, 2.773, 7.799], [-11.819, 4.086, 7.894], [-15.708, 4.156, 7.84], [-5.867, 2.832, 7.878], [-3.892, 4.219, 7.874], [-9.826, 2.753, 7.906], [-13.795, 2.673, 7.854], [-7.841, 5.594, 9.756], [-13.849, 1.165, 9.768], [-5.886, 1.415, 9.835], [-11.799, 5.455, 9.878], [-3.878, 0.161, 9.814], [-9.842, 1.326, 9.89], [-1.906, 1.564, 9.844], [-0.241, 5.349, 9.928], [-13.844, 2.85, 11.268], [-1.172, 3.46, 11.527], [-7.787, 4.101, 11.591], [-3.671, 4.103, 11.586], [-11.89, 3.968, 11.793], [-5.753, 2.866, 11.756], [-9.766, 2.772, 11.827], [-7.642, 5.084, 13.752], [-4.295, 5.035, 13.829], [-10.854, 5.034, 13.947], [-5.954, 2.29, 13.958], [-13.878, 5.007, 14.028], [-1.212, 5.004, 14.029], [-9.266, 2.272, 14.031], [-2.779, 2.23, 14.078], [-15.419, 2.23, 14.132], [-12.332, 2.242, 14.139], [-6.013, 0.211, 15.435], [-7.593, 3.393, 15.487], [-9.124, 0.241, 15.547], [-4.328, 3.341, 15.583], [-2.825, 0.296, 15.611], [-10.837, 3.341, 15.674], [-13.867, 3.244, 15.71], [-15.425, 0.389, 15.731], [-12.334, 0.29, 15.67], [-1.28, 3.242, 15.711], [-4.489, 1.348, 17.253], [-2.901, 4.131, 17.466], [-7.562, 1.359, 17.195], [-6.024, 4.148, 17.338], [-10.68, 1.334, 17.348], [-9.121, 4.135, 17.397], [-13.84, 1.358, 17.447], [-12.284, 4.138, 17.524], [-1.336, 1.338, 17.427], [-15.425, 4.136, 17.535], [-6.044, 0.493, 19.062], [-4.5, 3.065, 19.048], [-9.064, 0.507, 19.089], [-7.551, 3.079, 19.024], [-12.262, 0.526, 19.151], [-10.669, 3.069, 19.103], [-15.426, 0.52, 19.173], [-13.845, 3.091, 19.165], [-2.972, 0.516, 19.104], [-1.34, 3.073, 19.128], [-4.489, 4.996, 20.826], [-2.948, 2.262, 20.84], [-7.558, 4.992, 20.842], [-6.023, 2.228, 20.824], [-10.668, 5.027, 20.872], [-9.088, 2.251, 20.83], [-13.848, 5.05, 20.92], [-12.238, 2.291, 20.869], [-1.36, 5.041, 20.879], [-15.461, 2.299, 20.876], [-6.009, 0.494, 22.59], [-4.503, 3.117, 22.597], [-9.077, 0.519, 22.587], [-7.532, 3.102, 22.594], [-12.242, 0.561, 22.603], [-10.634, 3.029, 22.595], [-15.468, 0.573, 22.608], [-13.855, 3.004, 22.584], [-2.967, 0.53, 22.588], [-1.402, 3.046, 22.59], [-4.469, 1.392, 24.43], [-2.93, 4.15, 24.279], [-7.545, 1.379, 24.413], [-6.007, 4.169, 24.315], [-10.67, 1.327, 24.41], [-9.101, 4.137, 24.252], [-13.865, 1.3, 24.405], [-12.266, 4.087, 24.194], [-1.368, 1.342, 24.414], [-15.465, 4.098, 24.193], [-6.004, 0.318, 26.133], [-4.493, 3.342, 26.136], [-9.071, 0.265, 26.074], [-7.538, 3.33, 26.099], [-12.241, 0.198, 26.031], [-10.684, 3.334, 26.002], [-15.488, 0.204, 26.046], [-13.878, 3.338, 25.966], [-2.947, 0.289, 26.115], [-1.358, 3.357, 26.042], [-4.463, 5.052, 28.006], [-2.88, 2.265, 27.754], [-7.556, 5.023, 27.958], [-6.023, 2.253, 27.809], [-10.686, 5.018, 27.824], [-9.135, 2.237, 27.681], [-13.87, 5.018, 27.783], [-12.292, 2.234, 27.574], [-1.34, 5.024, 27.896], [-15.445, 2.236, 27.615]]}}], "notes_on_the_results": {"notes": ["at electron barriers under 0.13 eV the Fermi level is inside r²SCAN's own conduction band, whose electrons may hold the barrier up", "at hole barriers under 0.13 eV the Fermi level is inside r²SCAN's own valence band, whose holes may hold the barrier up", "the search could add or remove atoms at the chemical potentials given, as if from a reservoir, and the interface energy includes what that gained; had the two crystals been their only source, with pure elements left over, the same cells would give 1.72 J/m², or less if those elements reacted in turn"]}, "run_times": ["structure search with the learned potential PET-MAD, 3 runs (213 to 260 atoms): 930 to 1,388 s each on 16 vCPUs (AMD EPYC, Intel Xeon).", "r²SCAN relaxation in our DFT code, 2 runs (255 to 260 atoms): 331 to 414 s each on 60 vCPUs (AMD EPYC).", "r²SCAN single point in our DFT code (255 atoms): 622 s on 60 vCPUs (AMD EPYC).", "r²SCAN single point in our DFT code, 2 runs (213 to 260 atoms): 136 to 320 s each on 60 vCPUs (AMD EPYC).", "r²SCAN relaxation in our DFT code (213 atoms): 1,062 s on 16 vCPUs (Intel Xeon)."]}